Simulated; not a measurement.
{"reaction": "Cu(nacnac)(thf) → Cu(nacnac) + THF", "what": "Loss of thf from (N,N'-dimethyl-2,4-pentanediiminato)(tetrahydrofuran)copper as a neutral molecule, in the gas", "ligands": {"nacnac": "N,N'-dimethyl-2,4-pentanediiminato", "thf": "tetrahydrofuran"}, "about": "Each species is calculated as one uncharged molecule in vacuum, in its lowest form found, whatever its form in a real solid, liquid or vapour. Molecules are chosen to fill series, and some have never been made.", "series": ["Loss of L from Cu(nacnac)L as a neutral molecule, in the gas", "Loss of thf from Cu(thf)Z as a neutral molecule, in the gas"], "method": {"program": "The DFT code, in Gaussian basis sets, with all electrons and scalar relativity (X2C).", "structures": "Shapes, conformers and spins were searched with the learned potential OrbMol-v2. The lowest few of each spin were then relaxed in PBE0-D3(BJ), which also gave the harmonic vibrations. That used x2c-TZVPPall on C and H, and the energies' basis on other atoms.", "energies": "Single points on those structures, each with a search for lower electronic states, in x2c-TZVPPall (quadruple zeta from K on) with added diffuse functions, and with no counterpoise correction. Open shells are unrestricted, and so is a singlet where that lowers it. Each species has the spin that is lowest in ωB97M-V, which is the main method. ωB97M(2) is a double hybrid. Its second-order term can fail badly for a partly filled d shell, above all in the first row.", "CCSD(T)": "On restricted Hartree–Fock orbitals, in x2c-TZVPPall, plus MP2's change on going to x2c-QZVPPall with added diffuse functions. Hf to Hg instead have cc-pwCVTZ-PP and cc-pwCVQZ-PP, with core potentials. The valence is correlated, with any shells just under it, and the rest is frozen. It isn't extrapolated to a complete basis.", "thermal_terms": "An ideal gas at 1 bar, of rigid rotors with PBE0-D3(BJ)'s unscaled harmonic vibrations. The entropy of modes under about 100 cm⁻¹ is damped by Grimme's formula. Only one conformer counts, so entropies and free energies of floppy molecules are rough. All the methods share these terms, and the spin–orbit shift.", "charges_and_bond_orders": "Intrinsic charges and spin populations come from the DFT code's own form of intrinsic atomic orbitals, and bond orders are Wiberg–Mayer indices in similar orbitals.", "spin_orbit_coupling": "Only degenerate radicals' first-order lowering is counted, from their PBE0 orbitals, or for a free atom from the DFT code's built-in PBE atom."}, "check_against_measurements": "On 25 measured binding enthalpies of neutral ligands (mostly CO on transition metals, and amines and ethers on group 13), ωB97M-V is off by a mean of 13 kJ/mol (12%), and misses the marks that were set beforehand. Its changes between like molecules are 52% off, and 23 of the 27 clear ones have the right sign. The other methods' mean errors are PBE0-D3(BJ) 14% (a miss), r²SCAN-D4 17% (a miss), ωB97M(2) 27% (a miss), CCSD(T) 9.9% on 18. CCSD(T)'s leaves out 2 cases with a free Cu atom or opposed spins, withheld by a rule made after this check showed that such values can be far off.", "check_of_the_search": "Of 139 random reactions that were searched again, with 2.5 times the effort and other random starts, 0 of 263 species and 2 of 32 saddles came out over 4 kJ/mol lower. The largest fall in a barrier was 41 kJ/mol (13%). The reaction enthalpies moved by a mean of 0.1 kJ/mol (0.04%). That leaves out 1 whose repeat hadn't ended.", "products_less_reactants": {"enthalpy_at_298_K_kJ_per_mol": {"ωB97M-V": 46.9, "PBE0-D3(BJ)": 42.3, "r²SCAN-D4": 47.7, "ωB97M(2)": 47.8, "CCSD(T)": 51.2}, "agreement": "The 5 values agree on its sign. They span 9 kJ/mol, or 19% of ωB97M-V's.", "its_parts_kJ_per_mol": {"ωB97M-V electronic energy": 52.2, "spin–orbit shift": 0.0, "PBE0-D3(BJ) zero-point energy": -3.1, "heating to 298 K": -2.3}, "PBE0-D3(BJ)_entropy_at_298_K_J_per_mol_K": 155, "ωB97M-V_Gibbs_energy_at_1_bar_kJ_per_mol": {"298 K": 1, "500 K": -34, "700 K": -68}, "D3(BJ)_dispersion's_part_of_PBE0's_value_kJ_per_mol": 18.5}, "the_broken_bond_in_PBE0-D3(BJ)": {"ligand": "thf", "distances_Å": {"Cu–O": 2.113}, "bond_order": 0.14, "relaxed_force_constant_N_per_m": 45, "ligand's_intrinsic_charge_e": 0.06, "ligand's_Bader_charge_e": 0.03, "electronic_energy_to_part_the_unrelaxed_fragments_kJ_per_mol": 60, "their_relaxation_afterwards_kJ_per_mol": {"the rest": -12, "the ligand": -1}}, "ceilings_on_the_rate": {"method": "A rough ceiling, as no path was searched: the equilibrium constant, times the rate at which the two products would rejoin if every collision of hard spheres 5 Å across did so, and at most kT/h. A barrier to rejoining, a change of spin or the need to line up makes the real rate lower, perhaps by powers of ten. It's the forward rate alone, in the high-pressure limit, so a small molecule at a reactor's pressure can be far slower, and a surface far faster. The rates aren't checked against measurements, and an error of 10 kJ/mol changes one 8-fold at 300 °C. The methods share their entropies, whose error can be tenfold too, and isn't in the spread.", "200 °C": {"log10_of_the_rate_per_s": {"ωB97M-V": 13.0, "PBE0-D3(BJ)": 13.0, "r²SCAN-D4": 12.9, "ωB97M(2)": 12.9, "CCSD(T)": 12.5}, "spread_across_methods_in_powers_of_ten": 0.5, "at the cap that kT/h sets": ["PBE0-D3(BJ)"], "in_ωB97M-V": {"set_by": "the products' parting", "ΔH_kJ_per_mol": 44, "log10_of_the_prefactor_of_exp(−ΔH/RT)_per_s": 17.8}}, "300 °C": "In every method it's at the cap that kT/h sets, 10^13.1 per s, so the energies don't limit it.", "400 °C": "In every method it's at the cap that kT/h sets, 10^13.1 per s, so the energies don't limit it."}, "species": [{"species": "Cu(nacnac)(thf)", "name": "(N,N'-dimethyl-2,4-pentanediiminato)(tetrahydrofuran)copper", "formula": "C11H21CuN2O", "spin": "singlet", "starts_relaxed": {"by the learned potential": 48, "by DFT, until clearly higher": 3}, "in_PBE0-D3(BJ)": {"bonds_to_the_centre": [{"ligand": "nacnac", "count": 1, "binds": "by 2 of its 2 possible donor atoms", "distances_Å": {"Cu–N": [1.884, 1.91]}, "sum_of_those_bonds'_orders": 0.67, "ligand's_intrinsic_charge_e": -0.72}, {"ligand": "thf", "count": 1, "distances_Å": {"Cu–O": 2.113}, "bond_order": 0.14, "relaxed_force_constant_N_per_m": 45, "ligand's_intrinsic_charge_e": 0.06}], "angles_degrees": {"N–Cu–N": [109], "N–Cu–O": [117, 133]}, "centre's_charge_e": {"intrinsic": 0.66, "Bader": 0.61}, "dipole_moment_D": 3.74, "highest_filled_level_eV": -4.62, "orbital_gap_eV": 4.29, "zero_point_energy_kJ_per_mol": 819.1, "entropy_at_298_K_J_per_mol_K": 581, "strongest_harmonic_infrared_bands_[cm⁻¹,km/mol]": [[1421, 224], [1538, 434], [1570, 213], [1600, 208], [2986, 229]], "atoms_Å": "Cu 0.000 0.000 0.000; C 2.857 -1.229 2.747; C 2.113 -0.652 1.570; N 0.795 -0.780 1.520; C 0.131 -1.478 2.597; C 2.908 -0.014 0.600; C 2.587 0.610 -0.622; C 3.754 1.154 -1.406; N 1.366 0.739 -1.111; C 1.196 1.386 -2.391; H 2.705 -2.309 2.817; H 2.502 -0.798 3.687; H 3.924 -1.040 2.667; H 0.479 -2.512 2.713; H 0.261 -0.982 3.568; H -0.938 -1.520 2.394; H 3.964 -0.016 0.829; H 3.833 0.664 -2.380; H 4.689 1.006 -0.872; H 3.633 2.223 -1.599; H 1.764 0.898 -3.194; H 1.499 2.441 -2.377; H 0.144 1.348 -2.675; C -3.098 0.759 1.473; C -2.663 2.111 0.871; C -2.300 1.765 -0.571; O -2.004 0.368 -0.561; C -2.991 -0.203 0.296; H -2.418 0.461 2.270; H -4.108 0.784 1.881; H -1.796 2.505 1.400; H -3.453 2.861 0.913; H -3.146 1.935 -1.248; H -1.425 2.287 -0.951; H -3.938 -0.267 -0.254; H -2.663 -1.207 0.557"}}, {"species": "Cu(nacnac)", "name": "(N,N'-dimethyl-2,4-pentanediiminato)copper", "formula": "C7H13CuN2", "spin": "singlet", "spins_tried": ["singlet", "triplet"], "starts_relaxed": {"by the learned potential": 30, "by DFT, until clearly higher": 2}, "in_PBE0-D3(BJ)": {"bonds_to_the_centre": [{"ligand": "nacnac", "count": 1, "binds": "by 2 of its 2 possible donor atoms", "distances_Å": {"Cu–N": [1.844, 1.844]}, "sum_of_those_bonds'_orders": 0.78, "ligand's_intrinsic_charge_e": -0.63}], "angles_degrees": {"N–Cu–N": [121]}, "centre's_charge_e": {"intrinsic": 0.63, "Bader": 0.57}, "dipole_moment_D": 0.06, "highest_filled_level_eV": -5.25, "orbital_gap_eV": 4.65, "zero_point_energy_kJ_per_mol": 508.7, "entropy_at_298_K_J_per_mol_K": 439, "strongest_harmonic_infrared_bands_[cm⁻¹,km/mol]": [[1423, 343], [1466, 114], [1525, 462], [1578, 174], [3004, 186]], "atoms_Å": "Cu 0.000 0.000 0.000; C 2.322 -3.266 -0.296; C 1.649 -1.921 -0.370; N 0.532 -1.735 0.327; C 0.001 -2.812 1.128; C 2.284 -0.961 -1.193; C 2.008 0.382 -1.539; C 2.992 1.030 -2.477; N 0.975 1.101 -1.113; C 0.823 2.468 -1.553; H 3.222 -3.290 -0.906; H 2.598 -3.509 0.734; H 1.652 -4.058 -0.639; H -0.253 -3.693 0.528; H -0.909 -2.476 1.620; H 0.700 -3.136 1.908; H 3.182 -1.339 -1.662; H 3.786 0.341 -2.751; H 2.496 1.366 -3.391; H 3.444 1.914 -2.019; H 0.716 2.547 -2.641; H -0.072 2.892 -1.103; H 1.672 3.097 -1.261"}}, {"species": "THF", "name": "tetrahydrofuran", "formula": "C4H8O", "smiles": "C1CCOC1", "spin": "singlet"}], "run_times": ["search over shapes, conformers and spins, with the learned potential OrbMol-v2, 3 runs (13 to 36 atoms): 16 to 409 s each on 4 vCPUs (AMD EPYC, Intel Xeon).", "PBE0-D3(BJ) relaxations and vibrations, in the DFT code (36 atoms): 868 s on 16 vCPUs (AMD EPYC).", "single points in four functionals, with PBE0's charges and bond orders, in the DFT code (36 atoms): 215 s on 16 vCPUs (AMD EPYC).", "PBE0-D3(BJ) relaxations and vibrations, in the DFT code (23 atoms): 264 s on 8 vCPUs (AMD EPYC).", "single points in four functionals, with PBE0's charges and bond orders, in the DFT code (23 atoms): 168 s on 8 vCPUs (AMD EPYC).", "PBE0-D3(BJ) relaxations and vibrations, in the DFT code (13 atoms): 22 s on 4 vCPUs (AMD EPYC).", "single points in four functionals, with PBE0's charges and bond orders, in the DFT code (13 atoms): 46 s on 4 vCPUs (AMD EPYC).", "CCSD(T) in a triple-zeta basis, and MP2 in a quadruple-zeta one, in the DFT code, 2 runs (23 to 36 atoms): 33 to 97 s each on one H200.", "CCSD(T) in a triple-zeta basis, and MP2 in a quadruple-zeta one, in the DFT code (13 atoms): 18 s on 16 vCPUs (AMD EPYC).", "PBE0-D3(BJ) single points of the two unrelaxed fragments, in the DFT code (23 atoms): 41 s on 8 vCPUs (AMD EPYC)."]}